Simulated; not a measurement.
{"material": "amorphous Zr₀.₈Ga₀.₂O₁.₉ on monolayer MoS₂", "family": "amorphous insulators on monolayer channels", "design": {"channel": "MoS2", "host": "Zr", "guest": "Ga", "share": 0.2, "nitrogen": 0}, "what": "one periodic stack of amorphous Zr₀.₈Ga₀.₂O₁.₉ and monolayer MoS₂, with two interfaces", "formula": "Ga8Mo12Zr32H8O80S24", "method": "A stack is periodic, with one perfect trigonal prismatic sheet of 12 formula units between the two faces of a film of the insulator. The film was melted and quenched alone by the learned potential PET-MAD, with every mass set to 25 u, and four hydrogens on each face, which extra anions balance (two H₂O in an oxide). Restraints kept it within 21 Å, the anions apart, and each hydrogen on an anion near its face. That potential, with D3's dispersion, laid the sheet on the film and set the stack's height. Then r²SCAN+rVV10 relaxed its atoms for up to about eight steps at Γ, and r²SCAN at one other k-point lined up the sheet and the film's middle by the potentials at their atoms. The insulator's edges are medians over 6 cells of the glass alone, which PET-MAD quenched and r²SCAN relaxed. They are from PBE0 with 1/ε∞ of exact exchange, in one snapshot of PET-MAD's zero-point and 300 K vibrations. The sheet is cut from the 2H crystal, as r²SCAN+rVV10 relaxes that. Its edges are the free sheet's in HSE06, each moved as spin–orbit coupling moves r²SCAN's. The code is our DFT code, but for the crystal, the spin–orbit shifts and the glass's ε∞, which are VASP's.", "check_against_measurements": {"summary": "This method failed its check, against 20 barriers for holes by photoemission on MoS₂ and WS₂ of one or more layers. A change of insulator was 1.31 eV off (root mean square), where 0.5 was allowed and predicting no change gives 1.28. The values were 1.0 eV off, and the worst, one each of TiO₂ and ZnO, 2.5 eV. Three changes of channel on silica were 0.95 eV off, against 0.57. Six conduction edges by internal photoemission were from 0.4 eV too low to 1.4 eV too high. These figures are from before hydrogen was tethered to the anions in the melt. The channel's gap, which the barrier for electrons subtracts, is unchecked, as are the density, the permittivity and the bonds.", "properties": {}}, "caveats": ["The barriers rest on the dipoles of the film's faces, which the potential and the assumed amount of hydrogen set, and the standard errors leave that out. The potential feels no long-range field, and nothing keeps a film unpolarised. So a stack's barriers are for the film's middle, between faces whose own can differ by 2 eV. An insulator that is grown on a sheet may meet it quite differently, and its screening of the sheet's gap isn't included.", "A stack has a gap if r²SCAN gives it over 0.3 eV at its one k-point. The others are averaged in, and the mean is unsound if they are the majority.", "By our own rule, a cell is partly crystallised if its cations' strongest Bragg peak is over half a perfect crystal's. Glassy ones have 0.15 to 0.4 of it, and some lie between.", "The hybrid's gaps of these glasses can miss those of real films by about 2 eV either way. Silica's is 9.9 eV against a measured 8.9 (Afanas'ev and Stesmans, 2000).", "The quick quench leaves defects in some films, such as molecules of water, or silicon with under four anions."], "against_photoemission": "This very pair wasn't compared. In the check's ZrO₂ on monolayer MoS₂, the barrier for holes is 1.51 eV below one group's measured value. In the check's ZrO₂ on multilayer MoS₂, the barrier for holes is 0.23 eV above one group's measured value. Those two groups' measurements conflict by about 1.7 eV, once the calculated change with thickness is allowed for. This design may miss by another amount.", "this_stack": {"electron_barrier_ev": 1.813, "hole_barrier_ev": 1.631, "r2scan_gap_at_one_k_point_ev": 2.039}, "mean_of_all_stacks": {"electron_barrier_ev": 1.73, "hole_barrier_ev": 1.715, "percent_with_a_gap": 100.0}, "partly_crystallised": false, "strongest_bragg_peak_of_the_cations": 0.354, "closest_pair_across_without_hydrogen": {"atoms": "S–Ga", "angstrom": 2.73}, "hydrogens_on_no_anion": 0, "oxygens_with_two_or_more_hydrogens": 1, "quench_ps": 13.8, "structure_from_learned_potential": {"lattice_angstrom": [[11.0, 0.0, 0.0], [-5.5, 9.526, 0.0], [0.0, 0.0, 23.612]], "sites_fractional": [["Mo", 0.1535, 0.6307, 0.0686], ["S", 0.82, 0.2984, 0.0013], ["S", 0.8206, 0.2958, 0.1326], ["Mo", 0.3202, 0.9635, 0.0686], ["S", 0.9862, 0.6312, 0.0033], ["S", 0.986, 0.6283, 0.135], ["Mo", 0.1531, 0.1302, 0.0689], ["S", 0.8188, 0.7953, 0.0047], ["S", 0.8187, 0.7943, 0.1363], ["Mo", 0.3189, 0.4626, 0.0688], ["S", 0.9848, 0.1274, 0.0033], ["S", 0.9863, 0.1319, 0.1344], ["Mo", 0.4855, 0.7968, 0.068], ["S", 0.1541, 0.4648, 0.0022], ["S", 0.1519, 0.4631, 0.1342], ["Mo", 0.4838, 0.295, 0.0691], ["S", 0.1523, 0.9631, 0.0036], ["S", 0.1547, 0.9649, 0.135], ["Mo", 0.651, 0.6288, 0.0698], ["S", 0.3186, 0.296, 0.0028], ["S", 0.3185, 0.2962, 0.1348], ["Mo", 0.8192, 0.9625, 0.0695], ["S", 0.4855, 0.6291, 0.0029], ["S", 0.4848, 0.631, 0.1348], ["Mo", 0.653, 0.1306, 0.0667], ["S", 0.3191, 0.7973, 0.0025], ["S", 0.32, 0.7973, 0.1344], ["Mo", 0.819, 0.4628, 0.0684], ["S", 0.4845, 0.1303, 0.0022], ["S", 0.4885, 0.1305, 0.1338], ["Mo", 0.9866, 0.7962, 0.0701], ["S", 0.649, 0.4618, 0.0046], ["S", 0.6514, 0.4615, 0.1345], ["Mo", 0.9867, 0.2971, 0.0674], ["S", 0.6535, 0.9623, 0.0018], ["S", 0.6532, 0.9655, 0.1328], ["O", 0.1441, 0.5524, 0.502], ["Zr", 0.7995, 0.4456, 0.4594], ["O", 0.9731, 0.8228, 0.8827], ["Zr", 0.6163, 0.1629, 0.2861], ["Ga", 0.7435, 0.7209, 0.2558], ["O", 0.2315, 0.2305, 0.4995], ["Zr", 0.1853, 0.397, 0.5077], ["O", 0.8531, 0.7896, 0.3229], ["O", 0.707, 0.838, 0.699], ["O", 0.2328, 0.9164, 0.6904], ["Zr", 0.9324, 0.238, 0.3619], ["Zr", 0.1156, 0.7085, 0.682], ["O", 0.4185, 0.1979, 0.6894], ["O", 0.0982, 0.6873, 0.4185], ["Zr", 0.8684, 0.6517, 0.5933], ["O", 0.5591, 0.2762, 0.3406], ["O", 0.0822, 0.6815, 0.7663], ["Zr", 0.8589, 0.3, 0.6134], ["O", 0.415, 0.939, 0.7867], ["O", 0.7766, 0.4446, 0.6028], ["O", 0.7656, 0.539, 0.893], ["O", 0.4413, 0.7744, 0.8732], ["O", 0.4561, 0.6248, 0.6529], ["O", 0.1474, 0.1381, 0.6289], ["O", 0.0726, 0.6985, 0.593], ["Zr", 0.492, 0.5968, 0.5703], ["O", 0.087, 0.3559, 0.3124], ["O", 0.8346, 0.3114, 0.4135], ["Zr", 0.182, 0.0683, 0.7025], ["O", 0.5384, 0.7942, 0.5511], ["Zr", 0.9592, 0.6272, 0.8383], ["O", 0.8509, 0.7161, 0.7938], ["Zr", 0.183, 0.3074, 0.8124], ["Zr", 0.5045, 0.0735, 0.7185], ["O", 0.7474, 0.0829, 0.569], ["O", 0.5459, 0.784, 0.3454], ["O", 0.4775, 0.3855, 0.5695], ["Zr", 0.2836, 0.4026, 0.3278], ["O", 0.8099, 0.5565, 0.3826], ["O", 0.8721, 0.4251, 0.8217], ["Zr", 0.8196, 0.1584, 0.4889], ["O", 0.4776, 0.1468, 0.5719], ["O", 0.246, 0.2207, 0.3637], ["O", 0.502, 0.9273, 0.6601], ["O", 0.1456, 0.6907, 0.8704], ["O", 0.3996, 0.3952, 0.8378], ["O", 0.7352, 0.3337, 0.2455], ["O", 0.7314, 0.0245, 0.4144], ["Zr", 0.8351, 0.8127, 0.4966], ["Ga", 0.5125, 0.7812, 0.6968], ["Zr", 0.4633, 0.3575, 0.7578], ["O", 0.5883, 0.0714, 0.4878], ["O", 0.6542, 0.6892, 0.8861], ["Zr", 0.5702, 0.324, 0.629], ["Zr", 0.9651, 0.0735, 0.5946], ["Ga", 0.5399, 0.9659, 0.4242], ["O", 0.9634, 0.0656, 0.3669], ["O", 0.7804, 0.9486, 0.8213], ["O", 0.9099, 0.652, 0.5022], ["O", 0.272, 0.6682, 0.7056], ["Zr", 0.2362, 0.482, 0.6686], ["Zr", 0.8581, 0.0539, 0.7379], ["O", 0.4988, 0.5021, 0.3668], ["O", 0.0926, 0.223, 0.8856], ["O", 0.1632, 0.9252, 0.3396], ["Ga", 0.2393, 0.6687, 0.3877], ["Zr", 0.2732, 0.717, 0.8059], ["O", 0.009, 0.8854, 0.4414], ["O", 0.0059, 0.2304, 0.769], ["O", 0.9792, 0.9668, 0.7225], ["O", 0.0347, 0.4559, 0.6542], ["O", 0.9088, 0.6824, 0.6776], ["O", 0.5981, 0.3608, 0.466], ["O", 0.294, 0.385, 0.722], ["O", 0.7064, 0.7671, 0.4288], ["O", 0.6878, 0.0939, 0.7602], ["O", 0.4007, 0.1013, 0.266], ["O", 0.5319, 0.9516, 0.2466], ["Zr", 0.7463, 0.6838, 0.7219], ["O", 0.9188, 0.0262, 0.4992], ["Zr", 0.3432, 0.1008, 0.3551], ["O", 0.3231, 0.8708, 0.536], ["O", 0.5792, 0.5743, 0.7745], ["O", 0.6571, 0.1312, 0.8725], ["Ga", 0.7217, 0.2562, 0.8141], ["Zr", 0.9935, 0.77, 0.3734], ["O", 0.7662, 0.1128, 0.3104], ["Zr", 0.4938, 0.6456, 0.4196], ["Zr", 0.1076, 0.107, 0.4347], ["O", 0.2557, 0.7121, 0.313], ["O", 0.7224, 0.8704, 0.2559], ["Zr", 0.5871, 0.9496, 0.8345], ["Ga", 0.6422, 0.4722, 0.3409], ["O", 0.0398, 0.2612, 0.4419], ["Zr", 0.4771, 0.609, 0.8381], ["O", 0.3093, 0.0877, 0.4399], ["O", 0.3748, 0.4438, 0.2539], ["O", 0.4919, 0.7558, 0.7747], ["O", 0.574, 0.2578, 0.777], ["Ga", 0.4349, 0.8408, 0.3074], ["Zr", 0.4251, 0.2297, 0.5083], ["Ga", 0.8175, 0.8173, 0.8507], ["O", 0.256, 0.5245, 0.8185], ["O", 0.0075, 0.2614, 0.5564], ["O", 0.6143, 0.4807, 0.6864], ["Zr", 0.1436, 0.7245, 0.5103], ["O", 0.2698, 0.4597, 0.5863], ["O", 0.8935, 0.1453, 0.6588], ["O", 0.4761, 0.0037, 0.3565], ["O", 0.8369, 0.3387, 0.5232], ["O", 0.67, 0.2151, 0.6592], ["O", 0.2761, 0.523, 0.393], ["O", 0.4026, 0.7791, 0.4335], ["O", 0.2527, 0.1732, 0.7763], ["Zr", 0.7622, 0.9162, 0.343], ["O", 0.922, 0.8684, 0.5794], ["Zr", 0.5207, 0.9644, 0.5681], ["O", 0.6956, 0.6505, 0.551], ["O", 0.67, 0.5373, 0.2651], ["O", 0.4063, 0.5305, 0.4901], ["H", 0.4712, 0.469, 0.246], ["H", 0.3423, 0.0279, 0.2399], ["H", 0.6055, 0.9258, 0.2393], ["H", 0.7277, 0.4178, 0.2405], ["H", 0.7044, 0.4396, 0.8973], ["H", 0.7074, 0.589, 0.8947], ["H", 0.0207, 0.8736, 0.9163], ["H", 0.9931, 0.181, 0.8909]]}, "structure_after_r2scan": {"lattice_angstrom": [[11.0, 0.0, 0.0], [-5.5, 9.526, 0.0], [0.0, 0.0, 23.612]], "sites_fractional": [["Mo", 0.1334, 0.5723, 0.0705], ["S", 0.8017, 0.2411, 0.0028], ["S", 0.7993, 0.2366, 0.1351], ["Mo", 0.3004, 0.9048, 0.0696], ["S", 0.9668, 0.5734, 0.0048], ["S", 0.9662, 0.5696, 0.1374], ["Mo", 0.1329, 0.0723, 0.0702], ["S", 0.8013, 0.7388, 0.0064], ["S", 0.7983, 0.7386, 0.1388], ["Mo", 0.2994, 0.4051, 0.0696], ["S", 0.9655, 0.0706, 0.004], ["S", 0.9669, 0.0737, 0.1365], ["Mo", 0.4661, 0.739, 0.0682], ["S", 0.1335, 0.4069, 0.0037], ["S", 0.1334, 0.4049, 0.1361], ["Mo", 0.4644, 0.2375, 0.0694], ["S", 0.1316, 0.9037, 0.005], ["S", 0.1361, 0.9071, 0.1369], ["Mo", 0.6321, 0.5716, 0.0706], ["S", 0.2979, 0.2378, 0.0033], ["S", 0.2993, 0.2389, 0.1362], ["Mo", 0.8, 0.906, 0.0708], ["S", 0.4665, 0.5708, 0.0029], ["S", 0.4653, 0.5738, 0.1352], ["Mo", 0.6337, 0.0727, 0.0679], ["S", 0.298, 0.7378, 0.0029], ["S", 0.3018, 0.7393, 0.1359], ["Mo", 0.7996, 0.405, 0.0702], ["S", 0.465, 0.0714, 0.0025], ["S", 0.4682, 0.0726, 0.1344], ["Mo", 0.9668, 0.7379, 0.0722], ["S", 0.6313, 0.4042, 0.0047], ["S", 0.6305, 0.4031, 0.1358], ["Mo", 0.9669, 0.239, 0.0695], ["S", 0.6354, 0.9058, 0.0022], ["S", 0.6314, 0.9061, 0.1337], ["O", 0.1497, 0.5677, 0.5012], ["Zr", 0.8064, 0.4625, 0.4579], ["O", 0.9759, 0.8424, 0.8826], ["Zr", 0.6261, 0.1787, 0.286], ["Ga", 0.7543, 0.7353, 0.2526], ["O", 0.2382, 0.2477, 0.4984], ["Zr", 0.1901, 0.4114, 0.5084], ["O", 0.8635, 0.8061, 0.3201], ["O", 0.7113, 0.8562, 0.6987], ["O", 0.2332, 0.9326, 0.6898], ["Zr", 0.9395, 0.2536, 0.3616], ["Zr", 0.1175, 0.7244, 0.6823], ["O", 0.4215, 0.2142, 0.6889], ["O", 0.1046, 0.7037, 0.418], ["Zr", 0.8719, 0.667, 0.5927], ["O", 0.5663, 0.2923, 0.3393], ["O", 0.0844, 0.6983, 0.7665], ["Zr", 0.8633, 0.317, 0.6128], ["O", 0.4169, 0.955, 0.786], ["O", 0.7809, 0.4592, 0.6021], ["O", 0.7713, 0.5598, 0.897], ["O", 0.4427, 0.7903, 0.8723], ["O", 0.4603, 0.6418, 0.6526], ["O", 0.1502, 0.1544, 0.6279], ["O", 0.0767, 0.715, 0.5926], ["Zr", 0.4977, 0.6128, 0.5701], ["O", 0.0942, 0.3707, 0.3121], ["O", 0.8399, 0.3271, 0.412], ["Zr", 0.1862, 0.0867, 0.7017], ["O", 0.5483, 0.8121, 0.5499], ["Zr", 0.9615, 0.6449, 0.8387], ["O", 0.8528, 0.7334, 0.7938], ["Zr", 0.1869, 0.3218, 0.8138], ["Zr", 0.5082, 0.0903, 0.718], ["O", 0.7537, 0.1, 0.5689], ["O", 0.5537, 0.8008, 0.3449], ["O", 0.4832, 0.4022, 0.5684], ["Zr", 0.2908, 0.4166, 0.3264], ["O", 0.8164, 0.5727, 0.3815], ["O", 0.8734, 0.4433, 0.8216], ["Zr", 0.8257, 0.1751, 0.4884], ["O", 0.4837, 0.1638, 0.571], ["O", 0.2523, 0.2365, 0.3638], ["O", 0.5053, 0.9432, 0.6596], ["O", 0.1479, 0.7086, 0.8706], ["O", 0.4034, 0.4125, 0.8373], ["O", 0.7537, 0.3518, 0.2477], ["O", 0.7385, 0.0389, 0.4144], ["Zr", 0.8402, 0.8288, 0.4958], ["Ga", 0.5166, 0.7983, 0.6965], ["Zr", 0.4663, 0.3746, 0.7571], ["O", 0.5956, 0.0877, 0.4874], ["O", 0.6571, 0.7091, 0.8853], ["Zr", 0.5746, 0.3407, 0.6286], ["Zr", 0.9658, 0.0871, 0.5948], ["Ga", 0.5476, 0.9819, 0.4239], ["O", 0.97, 0.0805, 0.3663], ["O", 0.7829, 0.9673, 0.8209], ["O", 0.9158, 0.6681, 0.5015], ["O", 0.2745, 0.6841, 0.7051], ["Zr", 0.2398, 0.4982, 0.6686], ["Zr", 0.8627, 0.0731, 0.7381], ["O", 0.5047, 0.5177, 0.3659], ["O", 0.0969, 0.2344, 0.8868], ["O", 0.1717, 0.9421, 0.3388], ["Ga", 0.2458, 0.6847, 0.3873], ["Zr", 0.2751, 0.7329, 0.806], ["O", 0.0154, 0.902, 0.4409], ["O", 0.0101, 0.2487, 0.7698], ["O", 0.9834, 0.986, 0.7219], ["O", 0.0388, 0.4723, 0.6536], ["O", 0.9105, 0.6981, 0.6769], ["O", 0.6049, 0.3766, 0.4647], ["O", 0.2974, 0.3998, 0.7215], ["O", 0.7135, 0.7814, 0.4273], ["O", 0.6906, 0.1114, 0.7601], ["O", 0.4108, 0.1174, 0.2654], ["O", 0.5424, 0.9683, 0.2462], ["Zr", 0.7492, 0.7013, 0.7214], ["O", 0.9246, 0.0423, 0.4993], ["Zr", 0.3514, 0.1182, 0.3546], ["O", 0.3299, 0.8863, 0.5359], ["O", 0.5817, 0.5907, 0.7735], ["O", 0.6581, 0.1478, 0.872], ["Ga", 0.7242, 0.2735, 0.8138], ["Zr", 0.0014, 0.7876, 0.3724], ["O", 0.7734, 0.1255, 0.3103], ["Zr", 0.4998, 0.6615, 0.4192], ["Zr", 0.1134, 0.1228, 0.4341], ["O", 0.2632, 0.7301, 0.3126], ["O", 0.7285, 0.8828, 0.2547], ["Zr", 0.5885, 0.9664, 0.8343], ["Ga", 0.6483, 0.4882, 0.34], ["O", 0.045, 0.2769, 0.4416], ["Zr", 0.4802, 0.6261, 0.8375], ["O", 0.3158, 0.1034, 0.4393], ["O", 0.3826, 0.4389, 0.2535], ["O", 0.4958, 0.7734, 0.7742], ["O", 0.5773, 0.275, 0.7762], ["Ga", 0.4429, 0.8581, 0.3071], ["Zr", 0.4314, 0.2461, 0.5073], ["Ga", 0.8209, 0.8367, 0.8503], ["O", 0.2584, 0.5398, 0.8176], ["O", 0.012, 0.2776, 0.5565], ["O", 0.619, 0.4986, 0.6849], ["Zr", 0.1492, 0.7399, 0.5102], ["O", 0.2758, 0.4767, 0.5864], ["O", 0.8975, 0.1636, 0.6591], ["O", 0.4848, 0.0209, 0.3561], ["O", 0.8435, 0.3556, 0.5218], ["O", 0.6722, 0.23, 0.6589], ["O", 0.2848, 0.5405, 0.3911], ["O", 0.409, 0.7952, 0.4331], ["O", 0.2564, 0.1899, 0.7766], ["Zr", 0.7696, 0.9304, 0.3414], ["O", 0.9258, 0.8835, 0.579], ["Zr", 0.5272, 0.9808, 0.5679], ["O", 0.7011, 0.6656, 0.5501], ["O", 0.6767, 0.551, 0.2644], ["O", 0.4116, 0.5481, 0.4898], ["H", 0.482, 0.4738, 0.2466], ["H", 0.3539, 0.042, 0.2397], ["H", 0.6158, 0.9412, 0.2395], ["H", 0.7434, 0.4346, 0.2435], ["H", 0.7081, 0.4603, 0.9006], ["H", 0.7131, 0.6093, 0.8974], ["H", 0.0335, 0.9014, 0.913], ["H", 0.9991, 0.1975, 0.8952]]}, "definitions": "The barrier for holes is the channel's valence edge less the insulator's, and that for electrons is the insulator's conduction edge less the channel's. By our own rule, the glass's valence edge passes over one filled level for every 20 anions, which in oxides usually puts it 0.2 to 0.7 eV under the highest, and with nitrogen can put it further. Its conduction edge passes over up to as many empty levels that are spread over fewer than ten atoms.", "run_times": ["r²SCAN and HSE06 on the channel in our DFT code, 2 runs (3 to 12 atoms): 8 to 30 s each on 16 vCPUs (AMD EPYC, Intel Xeon).", "melt, quench and vibrations of the glass with PET-MAD, 6 runs (116 atoms): 1,118 to 2,377 s each on 4 vCPUs (AMD EPYC, Intel Xeon).", "r²SCAN relaxation of the glass in our DFT code, 6 runs (116 atoms): 289 to 874 s each on 16 vCPUs (AMD EPYC, Intel Xeon).", "levels of the glass in our DFT code, once with HSE06 and twice with dielectric-dependent PBE0, 6 runs (116 atoms): 383 to 644 s each on 16 vCPUs (AMD EPYC, Intel Xeon).", "melt and quench of the film with PET-MAD, 16 runs (128 atoms): 2,256 to 2,701 s each on 4 vCPUs (AMD EPYC).", "relaxation of the sheet on the film with PET-MAD and D3, 16 runs (164 atoms): 298 to 764 s each on 4 vCPUs (AMD EPYC).", "r²SCAN+rVV10 relaxation of the stack in our DFT code, 16 runs (164 atoms): 52 to 127 s each on 16 vCPUs (AMD EPYC)."]}